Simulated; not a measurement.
{"layers_of": "RuCp", "formula": "RuC5H5", "series": "Only the coverage changes.", "abbreviations": {"Cp": "cyclopentadienyl, C5H5"}, "face": "RuAl(100)", "about": "Part of a network of reactions for the thermal atomic layer deposition of RuAl on itself. The slab was cut from the crystal at rev-vdW-DF2's lattice (a = 2.993 Å), and is 8.8 Å thick, with its lowest 57% of atoms held and Al outermost. In rev-vdW-DF2 it had the lowest surface energy of 8 endings of 5 low-index faces that aren't polar, each in its smallest cell, at chemical potentials midway between those of the film's equilibria with its two neighbouring solids. In rev-vdW-DF2's tests of this slab with Cl, CO and an adatom, a finer k-mesh than the energies' moved an energy of adsorption by up to 0.02 eV (0.9%), a wider cell (where the site was the same) by 0.02 eV (0.9%), and more held layers by 0.02 eV (1.2%), where the percentages are of those energies' mean size.", "method": "Plane-wave PAW DFT in our DFT code. rev-vdW-DF2 made the structures and vibrations, from starts that learned potentials proposed, and r²SCAN+rVV10, optB88-vdW and RPBE are single points on those structures. optB88-vdW is close kin to rev-vdW-DF2, so their agreement shows little. RPBE has no dispersion, so it binds large fragments too weakly, to the slab and to each other. A star marks what is adsorbed. Energies are electronic, with no zero-point energy unless they say so. PET-MAD ran with D3 dispersion. The slab is Al72Ru54, with its lowest 72 atoms held, in a cell of 1.61 nm² by 27.5 Å, with a dipole correction. Its k-mesh is 2×2 shifted for structures and 3×3 for energies, which are extrapolated from a Gaussian smearing of 0.2 eV. Each energy had a search for lower electronic states. rev-vdW-DF2's also tested for a magnet, and the other methods have spin only where it found one. Each layer is the lowest that was found with every copy whole and touching the slab, and with no atom of the slab over about 1.8 Å from its site. It has to repeat with the cell, so an order that doesn't fit is missed. Copies may not come within bonding distance, of about 1.25 single bonds, except by metal, Si or B atoms, or as bare P. Nothing here tests a layer against breaking up, or against a compound of the film. The cell holds only a few copies, and some counts can't pack evenly in it. So where the binding jumps, and by how much, depends on the cell as well as on the ligand. ", "known_errors": ["Against 9 binding energies of H, O and small molecules on Ru, Rh and Ir, derived from measurements, the mean absolute error was 0.33 eV (29% of the mean size) in rev-vdW-DF2, 0.49 (43%) in r²SCAN+rVV10, 0.33 (29%) in optB88-vdW and 0.29 (25%) in RPBE. In rev-vdW-DF2, all of them were too strong. RPBE's error is mostly that of NH₃ and two alkanes, which it binds too weakly or not at all. In rev-vdW-DF2, 7 differences between them of over 0.2 eV (0.61 on average) were 25% off, and 100% had the right sign. So rev-vdW-DF2 missed our pass mark (0.2 eV and 25%, with differences under 50% off and 85% right in sign). Trends between faces are barely tested. No measured case had a halogen, a precursor or a large ligand, or was on Mo or a compound.", "Against the 7 densest layers seen in vacuum on Ru and Rh, the mean absolute error was 0.10 of a layer (17% of the mean size) in rev-vdW-DF2, 0.14 (23%) in r²SCAN+rVV10, 0.10 (17%) in optB88-vdW and 0.08 (14%) in RPBE. Ours end where one more molecule binds by under 30 kT, partly at assumed temperatures, and Cl's and Br's were 56% and 31% too dense in rev-vdW-DF2, though slow sticking may limit the measured ones. Against 2 measured falls of binding with coverage on Ru, the mean absolute error was 0.18 eV (41% of the mean size) in rev-vdW-DF2, 0.15 (34%) in r²SCAN+rVV10, 0.18 (40%) in optB88-vdW and 0.07 (16%) in RPBE. So rev-vdW-DF2 met our pass mark (20% in the layers, and 0.2 eV and 50% in the falls). No measured case was of a large ligand, or on Mo or a compound.", "For 42 random fragments and faces, a search twice as long from another seed differed by 0.010 eV a copy on average over 216 counts (4% of their mean change with coverage), and 0.24 at worst, where no atom of the slab had moved by over 0.8 Å. Where one had, it was 0.037 eV a copy on average over 69 counts (11% of their mean change with coverage), and 0.23 at worst.", "In 54 random cases with no spin in the narrower cells, VASP's r²SCAN+rVV10 gave the changes in a copy's mean energy with coverage within 0.011 eV of this program's on average (2.4% of their mean size), and 0.05 eV at worst."], "search": "At each count the learned potential PET-MAD began 48 to 96 relaxations, of ordered and random arrangements and of changes to the lowest. Another learned potential also ranked the lowest, with short anneals. DFT relaxed up to 4 of each count, and a lower one may exist.", "reaction": "Ru(solid) + 5 CH4(g) → Ru(Cp)* + 7.5 H2(g)", "how_to_read": "A further copy's energy is the mean for those added since the row before. Structures have z from the clean slab's highest atom, and leave out H. Distances between copies leave out H.", "clean_face_in_rev-vdW-DF2": {"sides_Å": [[12.7, 0.0], [0.0, 12.7]], "repeats_of_its_smallest_cell": 18, "work_function_eV": 3.39, "highest_atoms_Å": "Ru 10.58 8.46 -1.25; Ru 6.35 8.46 -1.25; Ru 8.46 6.35 -1.25; Ru 10.58 4.23 -1.25; Ru 2.12 8.46 -1.25; Ru 4.23 6.35 -1.25; Ru 6.35 4.23 -1.25; Ru 8.46 2.12 -1.25; Ru 10.58 0.00 -1.25; Ru 0.00 6.35 -1.24; Ru 2.12 4.23 -1.25; Ru 4.23 2.12 -1.25; Ru 6.35 0.00 -1.25; Ru 8.46 10.58 -1.25; Ru 0.00 2.12 -1.24; Ru 2.12 0.00 -1.25; Ru 4.23 10.58 -1.25; Ru 0.00 10.58 -1.24; Al 10.58 10.58 0.00; Al 6.35 10.58 0.00; Al 8.47 8.46 0.00; Al 10.58 6.35 0.00; Al 2.12 10.58 0.00; Al 4.23 8.46 0.00; Al 6.35 6.35 0.00; Al 8.46 4.23 0.00; Al 10.58 2.12 0.00; Al 0.00 8.46 0.00; Al 2.12 6.35 0.00; Al 4.23 4.23 0.00; Al 6.35 2.12 0.00; Al 8.46 0.00 0.00; Al 0.00 4.23 0.00; Al 2.12 2.12 0.00; Al 4.23 0.00 0.00; Al 0.00 0.00 0.00"}, "layers": [{"copies": 1, "per_nm²": 0.6, "each_further_copy_eV": {"rev-vdW-DF2": 4.78, "r²SCAN+rVV10": 5.61, "optB88-vdW": 4.68, "RPBE": 5.66, "range": "0.98 eV, 19% of their mean size (0.93 eV without RPBE)", "signs": "agree"}, "in_rev-vdW-DF2": {"copies_by_their_bonds": {"Ru to 4 Al and 1 Ru": 1}, "bonds_to_the_slab_Å": {"Ru–Al": "2.50 to 2.51", "Ru–Ru": "2.97"}, "mean_bader_charge_e": -1.85, "work_function_eV": 3.54, "largest_move_of_a_slab_atom_Å": 0.17, "structure_Å": "Ru 2.12 4.23 1.60; C 3.19 3.66 3.49; C 2.90 5.06 3.51; C 1.47 5.22 3.50; C 0.89 3.91 3.47; C 1.94 2.95 3.46"}}, {"copies": 2, "per_nm²": 1.2, "each_further_copy_eV": {"rev-vdW-DF2": 4.68, "r²SCAN+rVV10": 5.5, "optB88-vdW": 4.57, "RPBE": 5.65, "range": "1.08 eV, 21% of their mean size (0.93 eV without RPBE)", "signs": "agree"}, "mean_of_all_copies_eV": {"rev-vdW-DF2": 4.73, "r²SCAN+rVV10": 5.55, "optB88-vdW": 4.63, "RPBE": 5.65}, "in_rev-vdW-DF2": {"copies_by_their_bonds": {"Ru to 4 Al and 1 Ru": 2}, "bonds_to_the_slab_Å": {"Ru–Al": "2.50 to 2.51", "Ru–Ru": "2.97"}, "to_the_nearest_other_copy_Å": "3.90", "mean_bader_charge_e": -1.85, "work_function_eV": 3.66, "largest_move_of_a_slab_atom_Å": 0.17, "structure_Å": "Ru 10.59 4.23 1.60; C 9.43 4.82 3.43; C 9.77 3.43 3.52; C 11.20 3.32 3.55; C 11.74 4.65 3.49; C 10.65 5.57 3.42; Ru 2.11 0.01 1.59; C 2.99 -0.78 3.49; C 3.09 0.66 3.50; C 1.75 1.19 3.49; C 0.84 0.09 3.47; C 1.60 -1.13 3.47"}}, {"copies": 3, "per_nm²": 1.9, "each_further_copy_eV": {"rev-vdW-DF2": 4.63, "r²SCAN+rVV10": 5.44, "optB88-vdW": 4.52, "RPBE": 5.72, "range": "1.20 eV, 24% of their mean size (0.92 eV without RPBE)", "signs": "agree"}, "mean_of_all_copies_eV": {"rev-vdW-DF2": 4.7, "r²SCAN+rVV10": 5.51, "optB88-vdW": 4.59, "RPBE": 5.68}, "in_rev-vdW-DF2": {"copies_by_their_bonds": {"Ru to 4 Al and 1 Ru": 3}, "bonds_to_the_slab_Å": {"Ru–Al": "2.50 to 2.51", "Ru–Ru": "2.97"}, "to_the_nearest_other_copy_Å": "3.87", "mean_bader_charge_e": -1.84, "work_function_eV": 3.76, "largest_move_of_a_slab_atom_Å": 0.18, "structure_Å": "Ru 8.48 6.34 1.59; C 9.87 5.96 3.34; C 8.86 4.95 3.34; C 7.59 5.60 3.52; C 7.82 7.01 3.63; C 9.23 7.23 3.51; Ru 4.25 10.57 1.59; C 5.64 10.20 3.34; C 4.63 9.18 3.34; C 3.36 9.82 3.51; C 3.58 11.23 3.62; C 4.99 11.46 3.52; Ru 0.01 2.10 1.59; C 1.40 1.72 3.34; C 0.38 0.71 3.34; C -0.89 1.35 3.51; C -0.65 2.77 3.63; C 0.76 2.99 3.52"}}, {"copies": 4, "per_nm²": 2.5, "each_further_copy_eV": {"rev-vdW-DF2": 4.74, "r²SCAN+rVV10": 5.38, "optB88-vdW": 4.69, "RPBE": 6.15, "range": "1.46 eV, 28% of their mean size (0.69 eV without RPBE)", "signs": "agree"}, "mean_of_all_copies_eV": {"rev-vdW-DF2": 4.71, "r²SCAN+rVV10": 5.48, "optB88-vdW": 4.62, "RPBE": 5.79}, "in_rev-vdW-DF2": {"copies_by_their_bonds": {"Ru to 4 Al and 1 Ru": 4}, "bonds_to_the_slab_Å": {"Ru–Al": "2.50 to 2.60", "Ru–Ru": "2.96 to 3.04"}, "to_the_nearest_other_copy_Å": "3.08 to 3.99", "contacts_of_bonding_length_between_copies": {"Ru–Ru": 1}, "mean_bader_charge_e": -1.61, "work_function_eV": 3.66, "largest_move_of_a_slab_atom_Å": 0.23, "structure_Å": "Ru 2.17 0.04 1.70; C 1.69 0.64 3.80; C 2.67 -0.41 3.83; C 3.86 0.07 3.21; C 3.61 1.41 2.77; C 2.27 1.77 3.15; Ru 10.56 4.23 1.59; C 9.16 4.17 3.37; C 9.99 3.00 3.39; C 11.35 3.42 3.52; C 11.37 4.86 3.58; C 10.01 5.31 3.49; Ru 12.67 10.57 1.71; C 11.34 10.97 3.47; C 10.84 9.83 2.75; C 11.85 8.80 2.79; C 12.96 9.31 3.54; C 12.64 10.63 3.96; Ru 6.31 8.46 1.59; C 5.16 7.72 3.36; C 5.12 9.16 3.36; C 6.46 9.64 3.52; C 7.33 8.51 3.63; C 6.53 7.32 3.53"}}, {"copies": 5, "per_nm²": 3.1, "each_further_copy_eV": {"rev-vdW-DF2": 5.1, "r²SCAN+rVV10": 5.68, "optB88-vdW": 5.03, "RPBE": 6.89, "range": "1.86 eV, 33% of their mean size (0.65 eV without RPBE)", "signs": "agree"}, "mean_of_all_copies_eV": {"rev-vdW-DF2": 4.79, "r²SCAN+rVV10": 5.52, "optB88-vdW": 4.7, "RPBE": 6.01}, "in_rev-vdW-DF2": {"copies_by_their_bonds": {"Ru to 4 Al and 1 Ru": 5}, "bonds_to_the_slab_Å": {"Ru–Al": "2.50 to 2.63", "Ru–Ru": "2.94 to 3.04"}, "to_the_nearest_other_copy_Å": "3.05 to 3.73", "contacts_of_bonding_length_between_copies": {"Ru–Ru": 2}, "mean_bader_charge_e": -1.48, "work_function_eV": 3.58, "largest_move_of_a_slab_atom_Å": 0.23, "structure_Å": "Ru 2.01 0.00 1.71; C 0.72 -1.49 2.79; C 1.88 -1.28 3.60; C 1.89 0.09 3.98; C 0.76 0.75 3.41; C 0.01 -0.24 2.68; Ru 10.56 4.28 1.70; C 8.90 4.46 3.21; C 9.04 3.08 2.83; C 10.34 2.63 3.24; C 11.01 3.73 3.83; C 10.12 4.86 3.82; Ru 6.35 8.49 1.58; C 7.29 9.49 3.34; C 5.88 9.79 3.36; C 5.17 8.56 3.53; C 6.13 7.50 3.62; C 7.44 8.07 3.50; Ru 0.11 6.34 1.70; C 1.38 5.61 3.40; C 2.11 6.60 2.67; C 1.39 7.84 2.78; C 0.23 7.62 3.59; C 0.23 6.25 3.97; Ru 4.25 2.09 1.71; C 5.74 3.31 2.84; C 4.44 3.75 3.24; C 3.77 2.63 3.83; C 4.68 1.52 3.83; C 5.90 1.94 3.23"}}, {"copies": 6, "per_nm²": 3.7, "each_further_copy_eV": {"rev-vdW-DF2": 5.57, "r²SCAN+rVV10": 6.07, "optB88-vdW": 5.54, "RPBE": 7.64, "range": "2.10 eV, 34% of their mean size (0.53 eV without RPBE)", "signs": "agree"}, "mean_of_all_copies_eV": {"rev-vdW-DF2": 4.92, "r²SCAN+rVV10": 5.61, "optB88-vdW": 4.84, "RPBE": 6.29}, "in_rev-vdW-DF2": {"copies_by_their_bonds": {"Ru to 4 Al and 1 Ru": 6}, "bonds_to_the_slab_Å": {"Ru–Al": "2.58 to 2.60", "Ru–Ru": "3.03"}, "to_the_nearest_other_copy_Å": "2.98", "contacts_of_bonding_length_between_copies": {"Ru–Ru": 3}, "mean_bader_charge_e": -1.39, "work_function_eV": 3.49, "largest_move_of_a_slab_atom_Å": 0.2, "structure_Å": "Ru 6.36 8.48 1.70; C 6.58 6.67 2.97; C 7.88 7.26 2.78; C 7.88 8.55 3.40; C 6.58 8.76 3.94; C 5.77 7.61 3.67; Ru 10.59 12.72 1.70; C 10.81 12.99 3.94; C 10.00 11.84 3.67; C 10.81 10.90 2.96; C 12.11 11.49 2.78; C 12.11 12.78 3.40; Ru 8.45 2.09 1.70; C 9.02 2.95 3.68; C 8.21 3.89 2.98; C 6.92 3.30 2.78; C 6.93 2.00 3.39; C 8.22 1.79 3.94; Ru 12.69 6.32 1.70; C 12.44 8.13 2.98; C 11.15 7.53 2.78; C 11.16 6.23 3.39; C 12.45 6.03 3.94; C 13.25 7.19 3.68; Ru 4.22 10.56 1.70; C 4.79 11.42 3.68; C 3.98 12.36 2.98; C 2.69 11.76 2.78; C 2.69 10.47 3.39; C 3.98 10.26 3.94; Ru 2.12 4.25 1.70; C 2.35 4.53 3.94; C 1.54 3.37 3.67; C 2.35 2.44 2.96; C 3.64 3.03 2.78; C 3.64 4.31 3.40"}}, {"copies": 7, "per_nm²": 4.3, "each_further_copy_eV": {"rev-vdW-DF2": 8.24, "r²SCAN+rVV10": 9.03, "optB88-vdW": 8.03, "RPBE": 10.15, "range": "2.12 eV, 24% of their mean size (1.00 eV without RPBE)", "signs": "agree"}, "mean_of_all_copies_eV": {"rev-vdW-DF2": 5.39, "r²SCAN+rVV10": 6.1, "optB88-vdW": 5.3, "RPBE": 6.84}, "in_rev-vdW-DF2": {"copies_by_their_bonds": {"Ru to 4 Al and 1 Ru": 6, "C to 1 Al; Ru to 4 Al and 1 Ru": 1}, "bonds_to_the_slab_Å": {"C–Al": "2.38", "Ru–Al": "2.44 to 2.78", "Ru–Ru": "2.83 to 3.11"}, "to_the_nearest_other_copy_Å": "2.83 to 3.15", "contacts_of_bonding_length_between_copies": {"Ru–Ru": 4}, "mean_bader_charge_e": -1.39, "work_function_eV": 3.9, "largest_move_of_a_slab_atom_Å": 0.31, "structure_Å": "Ru 8.52 6.30 1.68; C 10.16 5.79 5.48; C 10.38 6.28 4.21; C 9.16 6.86 3.72; C 8.22 6.80 4.82; C 8.82 6.11 5.86; Ru 2.05 0.03 1.75; C 3.61 1.25 2.72; C 2.66 1.08 3.76; C 2.54 -0.30 4.05; C 3.40 -1.02 3.17; C 4.12 -0.06 2.37; Ru 12.62 2.17 1.66; C 10.95 3.26 2.62; C 11.12 2.05 3.36; C 12.43 2.08 3.92; C 13.06 3.31 3.55; C 12.14 4.04 2.74; Ru 4.22 6.37 1.70; C 3.25 5.64 3.58; C 4.36 6.46 3.96; C 4.13 7.78 3.49; C 2.89 7.78 2.79; C 2.33 6.46 2.87; Ru 0.09 10.48 1.70; C -0.18 11.07 3.85; C -1.43 10.75 3.27; C -1.39 9.36 2.88; C -0.11 8.85 3.24; C 0.65 9.90 3.83; Ru 6.55 4.26 1.79; C 7.80 2.66 2.77; C 7.94 3.83 3.56; C 6.67 4.18 4.07; C 5.71 3.24 3.58; C 6.42 2.29 2.77; Ru 8.14 10.69 1.60; C 7.22 9.38 3.19; C 8.39 9.95 3.77; C 8.22 11.36 3.81; C 6.94 11.67 3.26; C 6.32 10.44 2.87"}}, {"copies": 8, "per_nm²": 5.0, "each_further_copy_eV": {"rev-vdW-DF2": 8.59, "r²SCAN+rVV10": 9.16, "optB88-vdW": 8.51, "RPBE": 10.89, "range": "2.38 eV, 26% of their mean size (0.65 eV without RPBE)", "signs": "agree"}, "mean_of_all_copies_eV": {"rev-vdW-DF2": 5.79, "r²SCAN+rVV10": 6.48, "optB88-vdW": 5.7, "RPBE": 7.34}, "in_rev-vdW-DF2": {"copies_by_their_bonds": {"Ru to 4 Al and 1 Ru": 8}, "bonds_to_the_slab_Å": {"Ru–Al": "2.50 to 2.74", "Ru–Ru": "2.99 to 3.10"}, "to_the_nearest_other_copy_Å": "2.84 to 2.98", "contacts_of_bonding_length_between_copies": {"Ru–Ru": 6}, "mean_bader_charge_e": -1.3, "work_function_eV": 4.08, "largest_move_of_a_slab_atom_Å": 0.32, "structure_Å": "Ru 4.15 1.88 1.75; C 2.83 0.90 3.27; C 3.91 1.38 4.04; C 3.98 2.79 3.91; C 2.94 3.20 3.03; C 2.19 2.03 2.66; Ru 10.58 8.43 1.65; C 9.02 7.44 5.10; C 10.19 7.93 5.74; C 10.78 8.89 4.93; C 9.99 9.00 3.73; C 8.86 8.13 3.89; Ru 2.21 8.37 1.69; C 3.50 8.88 3.43; C 3.24 10.05 2.65; C 1.83 10.29 2.68; C 1.22 9.26 3.46; C 2.26 8.41 3.94; Ru 8.43 2.25 1.81; C 9.25 3.33 3.65; C 8.61 4.28 2.79; C 7.23 3.92 2.70; C 7.04 2.75 3.49; C 8.28 2.40 4.09; Ru 4.24 6.38 1.64; C 5.80 7.37 5.09; C 4.63 6.89 5.73; C 4.04 5.91 4.93; C 4.83 5.80 3.73; C 5.96 6.68 3.88; Ru 10.67 0.24 1.75; C 11.99 1.22 3.26; C 10.91 0.72 4.04; C 10.84 -0.68 3.89; C 11.88 -1.09 3.02; C 12.62 0.09 2.64; Ru 6.39 12.56 1.81; C 7.78 12.06 3.49; C 7.59 10.89 2.70; C 6.21 10.53 2.79; C 5.57 11.48 3.65; C 6.54 12.41 4.09; Ru -0.09 6.44 1.69; C 0.90 5.56 3.46; C -0.14 6.41 3.94; C -1.38 5.92 3.43; C -1.11 4.76 2.65; C 0.30 4.53 2.68"}}, {"copies": 9, "per_nm²": 5.6, "each_further_copy_eV": {"rev-vdW-DF2": 13.91, "r²SCAN+rVV10": 15.27, "optB88-vdW": 13.39, "RPBE": 15.9, "range": "2.51 eV, 17% of their mean size (1.88 eV without RPBE)", "signs": "agree"}, "mean_of_all_copies_eV": {"rev-vdW-DF2": 6.69, "r²SCAN+rVV10": 7.46, "optB88-vdW": 6.55, "RPBE": 8.29}, "in_rev-vdW-DF2": {"copies_by_their_bonds": {"Ru to 4 Al and 1 Ru": 7, "Ru to 2 Al": 1, "C to 1 Al; Ru to 4 Al and 1 Ru": 1}, "bonds_to_the_slab_Å": {"C–Al": "2.14", "Ru–Al": "2.38 to 3.00", "Ru–Ru": "2.57 to 3.12"}, "to_the_nearest_other_copy_Å": "2.14 to 2.97", "contacts_of_bonding_length_between_copies": {"C–Ru": 4, "H–Ru": 2, "Ru–Ru": 4}, "mean_bader_charge_e": -1.21, "work_function_eV": 4.21, "largest_move_of_a_slab_atom_Å": 0.33, "structure_Å": "Ru 6.35 3.78 1.52; C 5.35 2.32 2.77; C 6.73 1.97 2.72; C 7.47 3.01 3.36; C 6.55 3.98 3.83; C 5.24 3.57 3.45; Ru 6.51 8.53 1.72; C 5.61 6.82 3.44; C 7.00 6.83 3.05; C 7.74 7.22 4.23; C 6.85 7.42 5.27; C 5.54 7.20 4.79; Ru 2.01 0.36 1.60; C 1.04 1.80 2.92; C 0.57 0.55 3.41; C 1.69 -0.11 3.99; C 2.85 0.68 3.78; C 2.44 1.88 3.15; Ru 10.15 -1.01 2.19; C 10.60 2.21 2.91; C 9.62 1.14 2.56; C 9.19 0.53 3.77; C 9.89 1.14 4.86; C 10.72 2.12 4.35; Ru 2.18 8.63 1.51; C 1.43 10.07 2.89; C 1.07 8.83 3.49; C 2.27 8.14 3.80; C 3.36 8.97 3.43; C 2.86 10.17 2.88; Ru 10.48 8.64 1.85; C 11.01 10.77 3.93; C 10.45 9.41 4.02; C 10.45 9.05 5.37; C 11.04 10.11 6.12; C 11.38 11.15 5.27; Ru 2.04 4.42 1.69; C 1.65 5.00 3.81; C 0.65 4.12 4.37; C 1.16 3.54 5.53; C 2.46 4.09 5.77; C 2.74 5.00 4.76; Ru 10.68 4.09 1.66; C 11.57 6.91 2.78; C 10.39 6.18 2.22; C 9.92 5.28 3.30; C 10.68 5.62 4.49; C 11.62 6.56 4.20; Ru 8.23 10.49 1.75; C 6.09 12.27 4.63; C 5.93 11.63 3.43; C 6.78 10.42 3.40; C 7.44 10.42 4.73; C 7.02 11.51 5.44"}}], "denser_layers": "The search stopped once further copies bound over 3.5 eV more weakly than a lone one on PET-MAD. Beyond 7 in the cell further copies bind over 3.5 eV more weakly than a lone one in rev-vdW-DF2, so those rows are forced packings. A real layer may saturate well before that.", "whether_the_methods_agree_on_further_copies": {"margin_eV": 0.05, "on_each_member's_sign": {"agree": 9, "disagree": 0}, "on_each_pair's_order": {"agree": 30, "disagree": 5, "too_close_to_tell": 1}}, "doubts": ["Some of these results are doubtful; see the notes after them."], "notes_on_the_results": {"doubts": ["The layer of 7 had the program's warning on its electronic state: density in vacuum.", "The layer of 9 had the program's warning on its electronic state: density in vacuum."]}, "run_times": ["a search for a fragment's layers with the learned potential PET-MAD (236 atoms): 4,769 s on 16 vCPUs (AMD EPYC).", "anneals by molecular dynamics, and relaxations with a learned potential, and not DFT, 9 runs (137 to 225 atoms): 111 to 150 s each on one shared H100.", "relaxations with a learned potential, and not DFT, 9 runs (137 to 225 atoms): 1 to 7 s each on one shared H100.", "rev-vdW-DF2 relaxation of a slab in our DFT code, 35 runs (126 to 225 atoms): 84 to 1,414 s each on 16 vCPUs (AMD EPYC).", "rev-vdW-DF2 single point on a slab in our DFT code, with a search for lower electronic states, 8 runs (126 to 192 atoms): 52 to 704 s each on 16 vCPUs (AMD EPYC).", "r²SCAN+rVV10 single point on a slab in our DFT code, with a search for lower electronic states, 7 runs (126 to 192 atoms): 267 to 404 s each on 16 vCPUs (AMD EPYC).", "optB88-vdW single point on a slab in our DFT code, with a search for lower electronic states, 7 runs (126 to 192 atoms): 91 to 126 s each on 16 vCPUs (AMD EPYC).", "RPBE single point on a slab in our DFT code, with a search for lower electronic states, 7 runs (126 to 192 atoms): 63 to 108 s each on 16 vCPUs (AMD EPYC).", "rev-vdW-DF2 single point on a slab in our DFT code, with a search for lower electronic states, 3 runs (203 to 225 atoms): 309 to 383 s each on 32 vCPUs (AMD EPYC).", "r²SCAN+rVV10 single point on a slab in our DFT code, with a search for lower electronic states, 3 runs (203 to 225 atoms): 185 to 311 s each on 32 vCPUs (AMD EPYC).", "optB88-vdW single point on a slab in our DFT code, with a search for lower electronic states, 3 runs (203 to 225 atoms): 79 to 90 s each on 32 vCPUs (AMD EPYC).", "RPBE single point on a slab in our DFT code, with a search for lower electronic states, 3 runs (203 to 225 atoms): 52 to 67 s each on 32 vCPUs (AMD EPYC, Intel Xeon)."]}